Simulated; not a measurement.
{"formula": "RhTiRuSe4", "space_group": "Cm", "property": "relaxed structure and formation energy", "method": {"name": "r²SCAN", "program": "dft", "known_error": "On compounds other than oxides and halides in our tests, it missed measured formation enthalpies by 0.06 eV per atom and volumes by 1.6% on average. Its competing phases and elements may have used any of our builds. Put on one zero, their energies agreed within 0.13 meV per atom in nine of ten, but about one magnetic run in fifty ended in another state."}, "notes": ["A learned potential took the relaxation's first steps, and DFT finished it. No distortion of lower symmetry was looked for, except any that an order of spins or orbitals brings, so the crystal may be unstable against one.", "The hull is built from a list of measured and predicted phases of these elements, in the same method. Most of those were relaxed by a learned potential and then loosely by DFT, which in a few left the potential's cell as it was.", "In our tests the cohesive energies of 22 transition metals missed by 0.4 eV per atom on average, and a compound carries its elements' errors in proportion.", "The states at the Fermi level are averaged over about 0.1 eV.", "A label such as Se1 counts that element's sites, in the structure's order.", "Our list of phases has no other structure of this formula, so none was compared."], "caution": "Some of these results are doubtful; see the notes after them.", "values": {"formation_energy_eV_per_atom": -0.736, "energy_above_hull_meV_per_atom": 61, "cohesive_energy_eV_per_atom": 4.53, "band_gap_eV": 0.0, "states_at_fermi_level_per_eV_per_atom": 0.56, "unenhanced_sommerfeld_coefficient_mJ_per_K2_per_mol_of_atoms": 1.31, "density_g_per_cm3": 7.29, "volume_Å3_per_atom": 18.48, "magnetic_order": "ferromagnetic", "kind_of_order_is_decided_in_this_method": false, "net_moment_μB_per_formula_unit": 0.37, "dimensions_of_bonding": 3, "is_polar": true, "nearest_neighbours_Å": {"Ru–Se": 2.45, "Ti–Se": 2.45, "Rh–Se": 2.48}, "neighbours": {"Rh": "6 Se at 2.48 to 2.66 Å and 2 Ti at 3.10 Å [RhSe₆ octahedron, angles 80 to 103°]", "Ti": "6 Se at 2.45 to 2.75 Å, 1 Ru at 2.83 Å and 2 Rh at 3.10 Å [TiSe₆ octahedron, uneven bonds, angles 77 to 103°]", "Ru": "6 Se at 2.45 to 2.66 Å and 1 Ti at 2.83 Å [RuSe₆ octahedron, angles 85 to 96°]", "Se1": "2 Ru at 2.45 Å, 1 Rh at 2.58 Å and 2 Ti at 2.68 Å", "Se2": "2 Rh at 2.66 Å, 2 Ru at 2.66 Å and 1 Ti at 2.75 Å", "Se3": "1 Ti at 2.45 Å, 1 Ru at 2.48 Å and 2 Rh at 2.48 Å", "Se4": "1 Rh at 2.49 Å, 1 Ru at 2.50 Å and 2 Ti at 2.51 Å"}, "shortest_distances_of_other_pairs_Å": {"Rh–Ru": 3.22, "Rh–Rh": 3.64, "Ti–Ti": 3.64, "Ru–Ru": 3.64}, "lowest_mixture_of_other_formulas": [{"formula": "RuSe2", "space_group": "Pa-3", "share_of_atoms": 0.429, "formation_energy_eV_per_atom": -0.524, "structure_is_from": "the Materials Project"}, {"formula": "TiSe2", "space_group": "P-3m1", "share_of_atoms": 0.333, "formation_energy_eV_per_atom": -1.297, "structure_is_from": "the Materials Project"}, {"formula": "TiRh3", "space_group": "Pm-3m", "share_of_atoms": 0.127, "formation_energy_eV_per_atom": -0.671, "structure_is_from": "the Materials Project"}, {"formula": "Rh3Se4", "space_group": "C2/m", "share_of_atoms": 0.111, "formation_energy_eV_per_atom": -0.495, "structure_is_by_analogy": true}], "energy_above_that_mixture_meV_per_atom": 61}, "structure": {"cell": {"a": 12.771, "b": 3.643, "c": 6.2, "beta": 116.24}, "sites": [["Rh", "2a", 0, 0, 0], ["Ti", "2a", 0.4778, 0, 0.3819], ["Ru", "2a", 0.7207, 0, 0.6901], ["Se", "2a", 0.0993, 0, 0.7175], ["Se", "2a", 0.3708, 0, 0.6807], ["Se", "2a", 0.6302, 0, 0.2445], ["Se", "2a", 0.8431, 0, 0.1349]], "relaxed_in": "r²SCAN", "before_relaxation": {"source": "a calculated one from the Open Quantum Materials Database", "space_group": "Cm", "cell": {"a": 12.794, "b": 3.645, "c": 6.201, "beta": 116.04}, "sites": [["Rh", "2a", 0, 0, 0], ["Ti", "2a", 0.4783, 0, 0.3763], ["Ru", "2a", 0.7214, 0, 0.6881], ["Se", "2a", 0.0981, 0, 0.7133], ["Se", "2a", 0.3707, 0, 0.6769], ["Se", "2a", 0.6329, 0, 0.2427], ["Se", "2a", 0.8418, 0, 0.1344]]}}, "notes_on_the_results": {"notes": ["Through its 6 Se, Rh shares a face with 1 Ru, edges with 2 Rh and 4 Ti, and corners with 6 Ru. Through its 6 Se, Ti shares a face with 1 Ru, edges with 4 Rh and 2 Ti, and corners with 6 Ru. Through its 6 Se, Ru shares faces with 1 Rh and 1 Ti, edges with 2 Ru, and corners with 6 Rh and 6 Ti.", "The formation energy is relative to fcc Rh, ω-Ti (lower in r²SCAN than its usual form), hcp Ru and trigonal Se.", "The magnetic order is undecided, since the lowest states are too close to rank with confidence. DFT often gives a metal weak moments that the real one lacks, so this one's may not be real."]}, "run_times": {"relaxation_and_ground_state": ["The learned potential PET-MAD, first guess at the structure, which DFT may not use (7 atoms): 9 s on 4 vCPUs (Intel Xeon).", "r²SCAN single point, 2 runs (7 atoms): 16 s (64 k-points, spin-polarised) and 17 s (384 k-points, light settings) on 4 vCPUs (AMD EPYC).", "r²SCAN single point, 13 runs: from 14 s (7 atoms, 768 k-points) to 97 s (14 atoms, 240 k-points, spin-polarised, light settings) on 16 vCPUs (AMD EPYC), summing to 8.2 min.", "r²SCAN relaxation, 3 runs: from 12 s (7 atoms, 288 k-points, 5 steps) to 3.2 min (14 atoms, 384 k-points, spin-polarised, 7 steps) on 16 vCPUs (AMD EPYC), summing to 4.5 min.", "r²SCAN single point with band energies (7 atoms, 768 k-points, bands at 464 k-points, spin-polarised): 45 s on 16 vCPUs (AMD EPYC).", "Together these used 3.6 vCPU-hours."]}}